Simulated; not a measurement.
{"formula": "Y3RhPt2Zn2In", "space_group": "Amm2", "property": "electric field gradients and quadrupole couplings", "method": {"name": "r²SCAN", "program": "dft", "known_error": "These runs use's own PAW data, which differ from the ground state's."}, "notes": ["The gradients are for atoms at rest. Vzz is the tensor's principal value of largest size. A coupling is the size of eQVzz/h, for the isotope's tabulated quadrupole moment Q (Stone, IAEA, INDC(NDS)-0833, 2021). A site's number counts its element's sites in the structure's order.", "Spin–orbit coupling is left out, which can move the gradients at and beside Pt and In. In our tests it moved some heavy elements' by next to nothing, and Bi's in Bi₂Se₃ by over half.", "At Y1, Y2, Rh, Zn and In, a coarser mesh of k-points may change the gradient by up to a quarter, or by 0.04 × 10²¹ V/m² where it is small.", "We haven't compared a gradient at Pt with measurement, so the known error doesn't cover it."], "values": {"sites": {"Y1": {"Vzz_1e21_V_per_m2": 2.14, "asymmetry": 0.42}, "Y2": {"Vzz_1e21_V_per_m2": 2.68, "asymmetry": 0.79}, "Rh": {"Vzz_1e21_V_per_m2": -5.06, "asymmetry": 0.17}, "Pt": {"Vzz_1e21_V_per_m2": 28.7, "asymmetry": 0.18, "Vzz_axis": "along a"}, "Zn": {"Vzz_1e21_V_per_m2": 1.8, "asymmetry": 0.61, "isotope": "67Zn", "quadrupole_coupling_size_MHz": 5.31, "highest_NQR_line_MHz": 1.5}, "In": {"Vzz_1e21_V_per_m2": -2.96, "asymmetry": 0.32, "isotope": "115In", "quadrupole_coupling_size_MHz": 55.3, "highest_NQR_line_MHz": 9.15}}}, "structure": {"cell": {"a": 3.84, "b": 12.785, "c": 7.354}, "sites": [["Y", "2a", 0, 0, 0], ["Y", "4d", 0, 0.2078, 0.405], ["Rh", "2a", 0, 0, 0.6248], ["Pt", "4e", 0.5, 0.1666, 0.1064], ["Zn", "4e", 0.5, 0.1268, 0.7291], ["In", "2b", 0.5, 0, 0.3664]], "relaxed_in": "r²SCAN", "starting_structure": "a calculated one from the Open Quantum Materials Database"}, "ground_state": {"method": "r²SCAN", "program": "dft", "energy_above_hull_meV_per_atom": 20, "magnetic_order": "none"}, "notes_on_the_results": {"notes": ["By Löwdin's projections in the DFT code, Pt's d orbitals hold 9.10 electrons, and dxy + dx²−y² − (dxz + dyz)/2 − dz² is +0.02, with z along the axis of Vzz. These counts move charge from anions to cations, so they compare only between sites with like neighbours, and to about 0.03 electron. A positive imbalance makes Vzz more positive, but uneven p orbitals, which aren't counted, often outweigh it.", "The gradient at Pt is what is left of large parts that cancel."]}, "run_times": {"this_property": ["r²SCAN single point with electric field gradients (9 atoms, 2,541 k-points): 7.2 min on 4 vCPUs (Intel Xeon).", "r²SCAN single point with electric field gradients on a coarser k-mesh as a check (9 atoms, 1,040 k-points): 2.0 min on 4 vCPUs (Intel Xeon).", "r²SCAN single point (9 atoms, 540 k-points): 45 s on 4 vCPUs (AMD EPYC).", "Together these used 40 vCPU-minutes."]}}